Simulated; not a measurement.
{"formula": "Ag2Ti2P2S11", "space_group": "Pnma", "property": "electric field gradients and quadrupole couplings", "method": {"name": "r²SCAN+rVV10", "program": "dft", "known_error": "In our tests on 74 crystals, 83 quadrupole couplings of various elements lay typically 10% from the measured ones, and within 25% four times in five, though small ones can be far off."}, "notes": ["The gradients are for atoms at rest. Vzz is the tensor's principal value of largest size. A coupling is the size of eQVzz/h, for the isotope's tabulated quadrupole moment Q (Stone, IAEA, INDC(NDS)-0833, 2021). A site's number counts its element's sites in the structure's order.", "The remaining notes are on the crystal's structure and ground state.", "r²SCAN+rVV10 puts Cu's and Ag's filled d levels too high, so such a compound's gap is typically 0.6 to 1.1 eV too narrow, and can close."], "caution": "Some of these results are doubtful; see the notes after them.", "values": {"sites": {"Ag1": {"Vzz_1e21_V_per_m2": 3.08, "asymmetry": 0.99}, "Ag2": {"Vzz_1e21_V_per_m2": -3.17, "asymmetry": 0.06}, "Ti": {"Vzz_1e21_V_per_m2": 1.04, "asymmetry": 0.77, "Vzz_axis": "at 51° to its shortest bond (to S)", "isotope": "49Ti", "quadrupole_coupling_size_MHz": 6.2, "highest_NQR_line_MHz": 1.24}, "P1": {"Vzz_1e21_V_per_m2": 1.75, "asymmetry": 0.85}, "P2": {"Vzz_1e21_V_per_m2": 2.03, "asymmetry": 0.54}, "S1": {"Vzz_1e21_V_per_m2": 18.7, "asymmetry": 0.04, "isotope": "33S", "quadrupole_coupling_size_MHz": 31.3, "highest_NQR_line_MHz": 15.7}, "S2": {"Vzz_1e21_V_per_m2": 13.6, "asymmetry": 0.18, "isotope": "33S", "quadrupole_coupling_size_MHz": 22.8, "highest_NQR_line_MHz": 11.5}, "S3": {"Vzz_1e21_V_per_m2": 13.8, "asymmetry": 0.07, "isotope": "33S", "quadrupole_coupling_size_MHz": 23.2, "highest_NQR_line_MHz": 11.6}, "S4": {"Vzz_1e21_V_per_m2": 3.14, "asymmetry": 0.3, "isotope": "33S", "quadrupole_coupling_size_MHz": 5.27, "highest_NQR_line_MHz": 2.68}, "S5": {"Vzz_1e21_V_per_m2": 17.4, "asymmetry": 0.03, "isotope": "33S", "quadrupole_coupling_size_MHz": 29.3, "highest_NQR_line_MHz": 14.6}, "S6": {"Vzz_1e21_V_per_m2": 17.1, "asymmetry": 0.87, "isotope": "33S", "quadrupole_coupling_size_MHz": 28.6, "highest_NQR_line_MHz": 16.0}, "S7": {"Vzz_1e21_V_per_m2": 16.3, "asymmetry": 0.82, "isotope": "33S", "quadrupole_coupling_size_MHz": 27.4, "highest_NQR_line_MHz": 15.1}, "S8": {"Vzz_1e21_V_per_m2": 14.8, "asymmetry": 0.36, "isotope": "33S", "quadrupole_coupling_size_MHz": 24.8, "highest_NQR_line_MHz": 12.7}, "S9": {"Vzz_1e21_V_per_m2": 16.1, "asymmetry": 0.62, "isotope": "33S", "quadrupole_coupling_size_MHz": 27.0, "highest_NQR_line_MHz": 14.3}}}, "structure": {"cell": {"a": 8.496, "b": 6.83, "c": 24.084}, "sites": [["Ag", "4c", 0.0997, 0.25, 0.1942], ["Ag", "4c", 0.1082, 0.25, 0.6928], ["Ti", "8d", 0.2446, 0.5044, 0.9218], ["P", "4c", 0.0012, 0.25, 0.847], ["P", "4c", 0.4954, 0.25, 0.1509], ["S", "4c", 0.1404, 0.25, 0.4842], ["S", "4c", 0.2394, 0.25, 0.343], ["S", "4c", 0.2448, 0.25, 0.8453], ["S", "4c", 0.259, 0.25, 0.9848], ["S", "4c", 0.3799, 0.25, 0.4824], ["S", "4c", 0.3872, 0.25, 0.2254], ["S", "4c", 0.3945, 0.25, 0.7272], ["S", "8d", 0.0399, 0.5035, 0.1068], ["S", "8d", 0.043, 0.0037, 0.6075]], "relaxed_in": "r²SCAN+rVV10", "starting_structure": "a calculated one from the Materials Project"}, "ground_state": {"method": "r²SCAN+rVV10", "program": "dft", "energy_above_hull_meV_per_atom": 0, "magnetic_order": "none"}, "notes_on_the_results": {"notes": ["Where the asymmetry is near 1, Vzz's sign and axis say little."]}, "run_times": {"this_property": ["r²SCAN+rVV10 single point with electric field gradients (68 atoms, 32 k-points): 50 s on 16 vCPUs (AMD EPYC)."]}}